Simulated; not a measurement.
{"series": "Ions by the loss of NH2 from IrClₙ(NH2), in the gas", "what_changes": "the number of Cl ligands, n", "about": "These values are gathered from the members' own records, and the series may have further members that aren't given here. A pair of members is compared in the methods that have both. The methods disagree on it if two put it in opposite orders, each by more than any stated margin, and it's otherwise too close to tell if one is within that margin. Signs are counted likewise. A percentage is null where the mean size is within the margin. Agreement between methods doesn't show that they're right.", "quantities": [{"quantity": "the threshold at 0 K of dissociative attachment, with the electron on what is lost, in eV", "methods_and_checks": ["A threshold is the least energy that an electron has to bring for the parts at rest, with no barrier or resonance calculated, and a negative one means that the step gives out energy. Single points in PySCF, in a triple-zeta basis with diffuse functions (quadruple zeta for CCSD(T)), on ωB97X-D3(BJ) structures, with a shared spin–orbit shift and, unless the value is vertical, zero-point energy. A member may never have been made. Each ion has the lowest form that any start reached. Other isomers weren't searched for, and may lie lower. Thresholds of attachment aren't checked against measurements."], "members": [{"member": "e⁻ + Ir(NH2) → Ir + NH2⁻", "ωB97M-V": 2.44, "PBE0-D3(BJ)": 2.5, "r²SCAN-D4": 2.67, "B2GP-PLYP-D3(BJ)": 2.46, "CCSD(T)": 2.38}, {"member": "e⁻ + IrCl(NH2) → IrCl + NH2⁻", "note": "The quartet of IrCl(NH2) lies too close to its doublet to be sure of its spin. In the reference determinant of CCSD(T), IrCl(NH2) is a mixture of spins (⟨S²⟩ is 0.91, against 0.75 for a pure doublet), which makes CCSD(T) and B2GP-PLYP-D3(BJ) less sure.", "ωB97M-V": 2.7, "PBE0-D3(BJ)": 2.92, "r²SCAN-D4": 3.05, "B2GP-PLYP-D3(BJ)": 2.77, "CCSD(T)": 2.83}, {"member": "e⁻ + IrCl2(NH2) → IrCl2 + NH2⁻", "ωB97M-V": 1.86, "PBE0-D3(BJ)": 2.16, "r²SCAN-D4": 2.15, "B2GP-PLYP-D3(BJ)": 2.21, "CCSD(T)": 2.0}, {"member": "e⁻ + IrCl3(NH2) → IrCl3 + NH2⁻", "note": "In the reference determinant of B2GP-PLYP-D3(BJ), IrCl3(NH2) is a mixture of spins (⟨S²⟩ is 1.12, against 0.75 for a pure doublet), which makes B2GP-PLYP-D3(BJ) less sure.", "ωB97M-V": 1.86, "PBE0-D3(BJ)": 2.05, "r²SCAN-D4": 2.14, "B2GP-PLYP-D3(BJ)": 1.88, "CCSD(T)": 1.93}], "agreement": {"margin": 0.05, "all methods": {"on_each_member's_sign": {"agree": 4, "disagree": 0}, "on_each_pair's_order": {"agree": 5, "disagree": 0, "too_close_to_tell": 1}}, "PBE0-D3(BJ) against ωB97M-V": {"on_each_member's_sign": {"agree": 4, "disagree": 0}, "on_each_pair's_order": {"agree": 5, "disagree": 0, "too_close_to_tell": 1}, "mean_difference": 0.192, "mean_absolute_difference_as_percent_of_the_mean_size": 8.7, "mean_absolute_difference_in_changes_between_members_as_percent_of_their_mean_size": 24.2}, "r²SCAN-D4 against ωB97M-V": {"on_each_member's_sign": {"agree": 4, "disagree": 0}, "on_each_pair's_order": {"agree": 5, "disagree": 0, "too_close_to_tell": 1}, "mean_difference": 0.287, "mean_absolute_difference_as_percent_of_the_mean_size": 13.0, "mean_absolute_difference_in_changes_between_members_as_percent_of_their_mean_size": 11.9}, "B2GP-PLYP-D3(BJ) against ωB97M-V": {"on_each_member's_sign": {"agree": 4, "disagree": 0}, "on_each_pair's_order": {"agree": 5, "disagree": 0, "too_close_to_tell": 1}, "mean_difference": 0.115, "mean_absolute_difference_as_percent_of_the_mean_size": 5.2, "mean_absolute_difference_in_changes_between_members_as_percent_of_their_mean_size": 33.5}, "CCSD(T) against ωB97M-V": {"on_each_member's_sign": {"agree": 4, "disagree": 0}, "on_each_pair's_order": {"agree": 5, "disagree": 0, "too_close_to_tell": 1}, "mean_difference": 0.07, "mean_absolute_difference_as_percent_of_the_mean_size": 4.5, "mean_absolute_difference_in_changes_between_members_as_percent_of_their_mean_size": 21.3}}}, {"quantity": "the threshold at 0 K of dissociative ionisation, in eV", "methods_and_checks": ["A threshold is the least energy that an electron has to bring for the parts at rest, with no barrier or resonance calculated, and a negative one means that the step gives out energy. Single points in PySCF, in a triple-zeta basis with diffuse functions (quadruple zeta for CCSD(T)), on ωB97X-D3(BJ) structures, with a shared spin–orbit shift and, unless the value is vertical, zero-point energy. A member may never have been made. Each ion has the lowest form that any start reached. Other isomers weren't searched for, and may lie lower. The check that follows covers only the members that are marked as within it. On 16 measured thresholds of dissociative ionisation (of halomethanes, three hydrides and three carbonyls), ωB97M-V is off by a mean of 0.25 eV (2.1%), which passes the limit of 3% that was set beforehand, as do its trends."], "members": [{"member": "e⁻ + Ir(NH2) → Ir⁺ + NH2 + 2 e⁻", "note": "The methods disagree on the spin of Ir⁺: the triplet is lower in ωB97M-V, by up to 0.13 eV. The relaxed Ir⁺ is taken as the quintet in every method.", "ωB97M-V": 11.97, "PBE0-D3(BJ)": 11.89, "r²SCAN-D4": 12.04, "B2GP-PLYP-D3(BJ)": 11.92, "CCSD(T)": 11.78}, {"member": "e⁻ + IrCl(NH2) → IrCl⁺ + NH2 + 2 e⁻", "note": "The quartet of IrCl(NH2) lies too close to its doublet to be sure of its spin. In the reference determinant of CCSD(T), IrCl(NH2) is a mixture of spins (⟨S²⟩ is 0.91, against 0.75 for a pure doublet), which makes CCSD(T) and B2GP-PLYP-D3(BJ) less sure.", "ωB97M-V": 12.39, "PBE0-D3(BJ)": 12.43, "r²SCAN-D4": 12.63, "B2GP-PLYP-D3(BJ)": 12.51, "CCSD(T)": 12.58}, {"member": "e⁻ + IrCl2(NH2) → IrCl2⁺ + NH2 + 2 e⁻", "ωB97M-V": 12.61, "PBE0-D3(BJ)": 12.47, "r²SCAN-D4": 12.4, "B2GP-PLYP-D3(BJ)": 12.74, "CCSD(T)": 12.7}, {"member": "e⁻ + IrCl3(NH2) → IrCl3⁺ + NH2 + 2 e⁻", "note": "In the reference determinant of B2GP-PLYP-D3(BJ), IrCl3(NH2) is a mixture of spins (⟨S²⟩ is 1.12, against 0.75 for a pure doublet), which makes B2GP-PLYP-D3(BJ) less sure. The quartet of IrCl3⁺ lies too close to its doublet to be sure of its spin.", "ωB97M-V": 12.12, "PBE0-D3(BJ)": 11.97, "r²SCAN-D4": 11.87, "B2GP-PLYP-D3(BJ)": 11.78, "CCSD(T)": 12.08}], "agreement": {"margin": 0.05, "all methods": {"on_each_member's_sign": {"agree": 4, "disagree": 0}, "on_each_pair's_order": {"agree": 4, "disagree": 2}}, "PBE0-D3(BJ) against ωB97M-V": {"on_each_member's_sign": {"agree": 4, "disagree": 0}, "on_each_pair's_order": {"agree": 5, "disagree": 0, "too_close_to_tell": 1}, "mean_difference": -0.0825, "mean_absolute_difference_as_percent_of_the_mean_size": 0.8, "mean_absolute_difference_in_changes_between_members_as_percent_of_their_mean_size": 28.8}, "r²SCAN-D4 against ωB97M-V": {"on_each_member's_sign": {"agree": 4, "disagree": 0}, "on_each_pair's_order": {"agree": 4, "disagree": 2}, "mean_difference": -0.0375, "mean_absolute_difference_as_percent_of_the_mean_size": 1.6, "mean_absolute_difference_in_changes_between_members_as_percent_of_their_mean_size": 79.9}, "B2GP-PLYP-D3(BJ) against ωB97M-V": {"on_each_member's_sign": {"agree": 4, "disagree": 0}, "on_each_pair's_order": {"agree": 5, "disagree": 1}, "mean_difference": -0.035, "mean_absolute_difference_as_percent_of_the_mean_size": 1.3, "mean_absolute_difference_in_changes_between_members_as_percent_of_their_mean_size": 72.1}, "CCSD(T) against ωB97M-V": {"on_each_member's_sign": {"agree": 4, "disagree": 0}, "on_each_pair's_order": {"agree": 6, "disagree": 0}, "mean_difference": 0.0125, "mean_absolute_difference_as_percent_of_the_mean_size": 1.0, "mean_absolute_difference_in_changes_between_members_as_percent_of_their_mean_size": 58.0}}}, {"quantity": "the threshold at 0 K of dissociative attachment, with the electron on what remains, in eV", "methods_and_checks": ["A threshold is the least energy that an electron has to bring for the parts at rest, with no barrier or resonance calculated, and a negative one means that the step gives out energy. Single points in PySCF, in a triple-zeta basis with diffuse functions (quadruple zeta for CCSD(T)), on ωB97X-D3(BJ) structures, with a shared spin–orbit shift and, unless the value is vertical, zero-point energy. A member may never have been made. Each ion has the lowest form that any start reached. Other isomers weren't searched for, and may lie lower. Thresholds of attachment aren't checked against measurements."], "members": [{"member": "e⁻ + Ir(NH2) → Ir⁻ + NH2", "ωB97M-V": 1.71, "PBE0-D3(BJ)": 1.63, "r²SCAN-D4": 1.61, "B2GP-PLYP-D3(BJ)": 1.6, "CCSD(T)": 1.45}, {"member": "e⁻ + IrCl(NH2) → IrCl⁻ + NH2", "note": "The quartet of IrCl(NH2) lies too close to its doublet to be sure of its spin. In the reference determinant of CCSD(T), IrCl(NH2) is a mixture of spins (⟨S²⟩ is 0.91, against 0.75 for a pure doublet), which makes CCSD(T) and B2GP-PLYP-D3(BJ) less sure. Its own record has more doubts.", "ωB97M-V": 1.61, "PBE0-D3(BJ)": 1.62, "r²SCAN-D4": 1.64, "B2GP-PLYP-D3(BJ)": 1.55, "CCSD(T)": 1.56}, {"member": "e⁻ + IrCl2(NH2) → IrCl2⁻ + NH2", "ωB97M-V": -0.51, "PBE0-D3(BJ)": -0.24, "r²SCAN-D4": -0.2, "B2GP-PLYP-D3(BJ)": -0.21, "CCSD(T)": -0.34}, {"member": "e⁻ + IrCl3(NH2) → IrCl3⁻ + NH2", "note": "In the reference determinant of B2GP-PLYP-D3(BJ), IrCl3(NH2) is a mixture of spins (⟨S²⟩ is 1.12, against 0.75 for a pure doublet), which makes B2GP-PLYP-D3(BJ) less sure. The quartet of IrCl3⁻ lies too close to its doublet to be sure of its spin.", "ωB97M-V": -1.02, "PBE0-D3(BJ)": -0.68, "r²SCAN-D4": -0.43, "B2GP-PLYP-D3(BJ)": -0.84, "CCSD(T)": -0.8}], "agreement": {"margin": 0.05, "all methods": {"on_each_member's_sign": {"agree": 4, "disagree": 0}, "on_each_pair's_order": {"agree": 5, "disagree": 1}}, "PBE0-D3(BJ) against ωB97M-V": {"on_each_member's_sign": {"agree": 4, "disagree": 0}, "on_each_pair's_order": {"agree": 5, "disagree": 0, "too_close_to_tell": 1}, "mean_difference": 0.135, "mean_absolute_difference_as_percent_of_the_mean_size": 14.4, "mean_absolute_difference_in_changes_between_members_as_percent_of_their_mean_size": 14.7}, "r²SCAN-D4 against ωB97M-V": {"on_each_member's_sign": {"agree": 4, "disagree": 0}, "on_each_pair's_order": {"agree": 5, "disagree": 0, "too_close_to_tell": 1}, "mean_difference": 0.208, "mean_absolute_difference_as_percent_of_the_mean_size": 21.2, "mean_absolute_difference_in_changes_between_members_as_percent_of_their_mean_size": 22.8}, "B2GP-PLYP-D3(BJ) against ωB97M-V": {"on_each_member's_sign": {"agree": 4, "disagree": 0}, "on_each_pair's_order": {"agree": 5, "disagree": 0, "too_close_to_tell": 1}, "mean_difference": 0.0775, "mean_absolute_difference_as_percent_of_the_mean_size": 13.4, "mean_absolute_difference_in_changes_between_members_as_percent_of_their_mean_size": 14.3}, "CCSD(T) against ωB97M-V": {"on_each_member's_sign": {"agree": 4, "disagree": 0}, "on_each_pair's_order": {"agree": 5, "disagree": 1}, "mean_difference": 0.02, "mean_absolute_difference_as_percent_of_the_mean_size": 14.4, "mean_absolute_difference_in_changes_between_members_as_percent_of_their_mean_size": 16.1}}}]}